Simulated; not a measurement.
{"formula": "LuTiO3Cl", "space_group": "C2/m", "property": "lattice thermal conductivity", "of": {"temperature_K": 600}, "method": {"name": "the phonons' Boltzmann equation with three-phonon, four-phonon and isotope scattering, and wave-like tunnelling between branches, on forces from r²SCAN", "program": "The DFT code, phono3py 4.13 and FourPhonon 1.3, with our own scripts for the force constants", "known_error": "In our test of r²SCAN near 300 K on 7 crystals with such strongly damped phonons, it was typically a factor of 1.4 from the measured value, and mostly too low."}, "notes": ["The crystal is taken as perfectly ordered, and any mixing of its elements on one kind of site, as in a solid solution, would usually lower the conductivity, and greatly if their masses differ widely.", "The conductivity is a mean over directions, for the perfect lattice as it is at 0 K, whether or not that survives to this temperature.", "The force constants were fitted to the forces in 118 randomly displaced supercells, with Born charges found by perturbation theory with r²SCAN.", "The strongest bonds set the cubic forces' share, which says little of a loosely held atom.", "The carriers' medians are weighted by the heat that each mode carries, and that of the free path needn't be the product of the other two. These medians follow whichever modes still carry the heat, so more scattering can raise them.", "The carriers' speed along a direction is only its part that way, and the figures that name no direction are of the mean.", "Branches are counted from the lowest at each wavevector.", "The phonons' mesh has 750 wavevectors, and a listed mode's share of the heat is that of all its equivalent wavevectors together. The modes nearest Γ also stand for the longer waves that the mesh misses, so their shares, and those of the lowest frequencies, depend on the mesh.", "Tunnelling between branches is in the conductivity, and is left out of the shares of the heat and of the medians.", "Wavevectors q are in the reciprocal axes of the conventional cell.", "The remaining notes are on the crystal's structure and ground state.", "In a wide-gap oxide of Ti, V, Nb, Ta, Mo or W, the gap in r²SCAN is typically 0 to 15% below the measured edge of absorption, by our tests."], "caution": "Some of these results are doubtful; see the notes after them.", "structure": {"cell": {"a": 9.798, "b": 3.832, "c": 9.617, "beta": 106.55}, "sites": [["Lu", "4i", 0.2262, 0, 0.2034], ["Ti", "4i", 0.3824, 0, 0.5731], ["O", "4i", 0.1692, 0, 0.4333], ["O", "4i", 0.3484, 0, 0.7542], ["O", "4i", 0.422, 0, 0.3734], ["Cl", "4i", 0.1141, 0, 0.9066]], "relaxed_in": "r²SCAN", "starting_structure": "a calculated one from the Materials Project"}, "values": {"conductivity_W_per_m_K": 2.2, "conductivity_by_axis_W_per_m_K": {"a": 2.1, "b": 3.1, "c": 1.4}, "principal_conductivities_W_per_m_K": [1.2, 2.1, 3.1], "isotopically_pure_conductivity_W_per_m_K": 2.2, "conductivity_in_100_nm_grains_W_per_m_K": 1.9, "conductivity_by_axis_within_one_100_nm_grain_W_per_m_K": {"a": 1.8, "b": 2.8, "c": 1.1}, "frequency_below_which_heat_is_carried_in_100_nm_grains_cm-1": {"50%": 70, "90%": 452}, "percent_of_heat_by_the_lowest_three_branches_in_100_nm_grains": 56, "lattice_thermal_diffusivity_mm2_per_s": 0.8, "isochoric_heat_capacity_MJ_per_m3_K": 2.69, "heat_carriers": {"median_free_path_nm": 8.4, "median_speed_km_per_s": 2.6, "median_lifetime_ps": 3.3, "percent_of_heat_capacity_that_carries_half_the_heat": 1.0}, "heat_carriers_along_the_best_direction": {"median_speed_km_per_s": 2.2, "median_lifetime_ps": 2.2, "percent_of_heat_capacity_that_carries_half_the_heat": 1.5}, "heat_carriers_along_the_worst_direction": {"median_speed_km_per_s": 1.7, "median_lifetime_ps": 6.3, "percent_of_heat_capacity_that_carries_half_the_heat": 0.19}, "frequency_below_which_heat_is_carried_cm-1": {"50%": 58, "90%": 410}, "percent_of_heat_by_frequency_cm-1": {"0 to 100": 68, "100 to 200": 11, "200 to 300": 5, "300 to 400": 5, "400 to 500": 4, "500 to 600": 3, "over 600": 3}, "percent_of_heat_by_branch": {"1": 19, "2": 25, "3": 19, "4": 3, "5": 4, "6": 2, "7 to 36": 29}, "modes_that_carry_the_most_heat": [{"branch": 2, "at": "q = (0, 1/15, 0)", "equivalent_wavevectors": 2, "frequency_cm-1": 17, "speed_km_per_s": 2.9, "lifetime_ps": 70, "percent_of_heat": 3.6}, {"branch": 3, "at": "q = (1/5, 0, 0)", "equivalent_wavevectors": 2, "frequency_cm-1": 35, "speed_km_per_s": 5.0, "lifetime_ps": 16, "percent_of_heat": 3.1}, {"branch": 2, "at": "q = (1/5, 1/15, 0)", "equivalent_wavevectors": 4, "frequency_cm-1": 28, "speed_km_per_s": 3.2, "lifetime_ps": 17, "percent_of_heat": 2.2}, {"branch": 3, "at": "q = (1/5, 0, −1/5)", "equivalent_wavevectors": 2, "frequency_cm-1": 50, "speed_km_per_s": 5.5, "lifetime_ps": 9.0, "percent_of_heat": 2.1}, {"branch": 1, "at": "q = (1/5, 0, 0)", "equivalent_wavevectors": 2, "frequency_cm-1": 19, "speed_km_per_s": 2.6, "lifetime_ps": 40, "percent_of_heat": 2.1}, {"branch": 3, "at": "q = (1/5, 1/15, 0)", "equivalent_wavevectors": 4, "frequency_cm-1": 48, "speed_km_per_s": 4.9, "lifetime_ps": 6.6, "percent_of_heat": 2.0}, {"branch": 3, "at": "q = (0, 0, 1/5)", "equivalent_wavevectors": 2, "frequency_cm-1": 34, "speed_km_per_s": 4.6, "lifetime_ps": 8.9, "percent_of_heat": 1.5}, {"branch": 1, "at": "q = (0, 0, 1/5)", "equivalent_wavevectors": 2, "frequency_cm-1": 19, "speed_km_per_s": 2.4, "lifetime_ps": 32, "percent_of_heat": 1.5}], "heat_capacity_weighted_anharmonic_linewidth_percent_of_frequency": 6.1, "cubic_forces_at_classical_thermal_displacements_percent_of_harmonic": 20, "four_phonon_percent_of_heat_carrying_phonons_scattering": 12, "tunnelling_percent_of_conductivity": 26}, "ground_state": {"method": "r²SCAN", "program": "dft", "energy_above_hull_meV_per_atom": 0, "magnetic_order": "none"}, "notes_on_the_results": {"notes": ["The direction of the lowest principal value lies 8° from the normal to a and b.", "The conductivity would be 11% higher without four-phonon scattering, and unchanged in the relaxation-time approximation.", "Our own correction for the longest sound waves, which phono3py's mesh samples poorly, gives 10% of the conductivity.", "The grains' walls are taken to scatter every phonon. The conductivity in grains includes 0.55 W/(m K) of tunnelling, which was calculated again with the walls' scattering added to the modes' widths. The values by axis within one grain include tunnelling.", "Tunnelling isn't calculated again for the mean values without four-phonon scattering and with one isotope of each element, but is held at 0.55 W/(m K).", "By the fitted force constants, the lowest optical mode at Γ is 83 cm⁻¹, moving the atoms mostly along b, with 89% of its kinetic energy on Lu; and the lowest mode of the waves that double the cell, at q = (0, 0, 1/2), is 35 cm⁻¹, moving the atoms mostly along b, with 64% of its kinetic energy on Lu, 17% on Ti and 16% on O. Under 40 cm⁻¹ the fit can be off by tens of cm⁻¹, and can hide a weak instability. A mode can be low because its atoms are heavy, so these shares needn't show which atom is held most loosely.", "At 600 K its phonons are strongly damped. Heat then also shifts their frequencies, which is left out, and can change the value by a third or more.", "A separate calculation of its harmonic spectrum, by frozen waves, found no imaginary mode at its own wavevectors."]}, "run_times": {"this_property": ["Drawing of randomly displaced supercells: 2 s on 4 vCPUs (Intel Xeon).", "r²SCAN single point, 38 runs: from 6 s (60 atoms, 2×2×2 k-mesh) to 33 s (60 atoms, 6 k-points) on 16 vCPUs, summing to 12 min.", "r²SCAN single point, 84 runs: from 17 s (36 atoms, 2×2×2 k-mesh) to 60 s (48 atoms, 2×2×2 k-mesh) on 4 vCPUs (Intel Xeon), summing to 58 min.", "r²SCAN DFPT permittivity and Born charges with their ground state (12 atoms, 48 k-points, further k-points of its own for the field's response): 34 s on 16 vCPUs (Intel Xeon).", "phono3py and FourPhonon, phonon Boltzmann transport with three-phonon scattering and randomly sampled four-phonon processes, after a fit of force constants to given forces (12 atoms, 750 three-phonon q-points): 6.8 min on 16 vCPUs (AMD EPYC).", "Together these used 8.9 vCPU-hours."]}}